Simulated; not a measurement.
{"formula": "YNi4B2", "space_group": "P4_2/mnm", "property": "plasma frequency and Fermi velocity", "method": {"name": "r²SCAN", "program": "The DFT code and BoltzTraP2 26.3.1", "known_error": "In our tests on 28 metals, its plasma frequencies missed the measured ones by 13% in the median and were mostly too high, most of all in the magnets Fe and FeSn, at 1.7 and 2.6 times the measured."}, "notes": ["BoltzTraP2 interpolated the bands from 868 irreducible k-points. The sums over the Fermi surface are at 300 K, without spin–orbit coupling. The plasma frequency is Drude's, unscreened. All electrons are taken to have one mean free path λ, which isn't calculated. Correlations that make electrons heavier are left out."], "structure": {"cell": {"a": 6.832, "c": 3.28}, "sites": [["Y", "2a", 0, 0, 0], ["Ni", "8i", 0.1678, 0.5848, 0], ["B", "4f", 0.2737, 0.2737, 0]], "relaxed_in": "r²SCAN", "starting_structure": "a calculated one from the Alexandria database"}, "values": {"plasma_frequency_eV": 3.93, "rms_fermi_velocity_1e5_m_per_s": 3.78, "resistivity_times_mean_free_path_1e-16_ohm_m2": 12.8, "lowest_plasma_frequency_eV": 2.7, "highest_plasma_frequency_eV": 5.64, "resistivity_times_mean_free_path_along_best_axis_1e-16_ohm_m2": 6.74, "resistivity_times_mean_free_path_along_worst_axis_1e-16_ohm_m2": 23.4}, "ground_state": {"method": "r²SCAN", "program": "dft", "energy_above_hull_meV_per_atom": 83, "magnetic_order": "none"}, "notes_on_the_results": {"notes": ["The plasma frequency is 2.70 eV in the ab plane and 5.64 along c, with a root mean square of 3.93. On their own k-mesh, these sums have 0.45 states per eV and atom at the Fermi level.", "The resistivity times λ is 23.4 × 10⁻¹⁶ Ω m² in the ab plane and 6.74 along c, with a harmonic mean of 12.8."]}, "run_times": {"this_property": ["r²SCAN single point with band energies (14 atoms, 300 k-points, bands at 60 k-points): 52 s on 4 vCPUs (Intel Xeon).", "r²SCAN single point with band energies, 6 runs (14 atoms, 300 k-points): from 10 s (bands at 140 k-points) to 44 s (bands at 868 k-points) on 16 vCPUs (Intel Xeon), summing to 2.1 min.", "BoltzTraP2, band interpolation and Boltzmann transport, 4 runs (14 atoms, 9 bands): from 3 s (60 irreducible k-points) to 9 s (868 irreducible k-points) on 4 vCPUs (AMD EPYC), summing to 18 s.", "Together these used 38 vCPU-minutes."]}}